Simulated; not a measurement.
{"material": "amorphous Ti₇₈Zr₂₂ oxide", "nominal_atomic_percent": {"O": 66.67, "Ti": 26.0, "Zr": 7.33}, "how_its_cells_were_made": "The learned potential PET-MAD-S 1.6 cooled 6 melts of about 100 atoms (starting temperature 2900 to 3300 K) at 63 to 74 K/ps, with its pressure corrected to DFT's, to 45% of their starting temperature, and then to 300 K in a few ps. VASP, in r²SCAN+rVV10 without spin, then relaxed each glass's atoms and volume at 0 K. Springs kept the hot anions from pairing. So fast a quench leaves more disorder than a real glass has, and the composition may really crystallise or unmix.", "cell": "Number 6 of 6. One cell's values scatter about the glass's.", "atoms_in_the_cell": {"O": 66, "Ti": 26, "Zr": 7}, "structure": {"method": "A learned potential's quench, last relaxed in r²SCAN+rVV10 by our DFT code.", "cubic_cell_side_angstrom": 10.373, "positions_angstrom": {"O": [[2.41, 2.69, 5.28], [0.24, 8.26, 7.87], [9.68, 0.64, 6.62], [7.96, 5.02, 0.59], [7.39, 0.21, 8.41], [7.8, 6.65, 2.71], [4.41, 7.9, 4.45], [5.22, 8.84, 7.02], [4.84, 3.08, 9.65], [9.15, 3.64, 2.45], [1.99, 7.02, 9.2], [7.2, 4.45, 4.37], [3.05, 1.68, 0.61], [10.01, 1.8, 9.0], [0.99, 10.2, 0.84], [7.92, 8.24, 7.71], [5.62, 9.72, 3.13], [2.48, 4.32, 1.85], [7.5, 2.81, 9.93], [7.95, 3.26, 7.38], [6.01, 4.15, 2.04], [4.28, 5.49, 0.34], [0.44, 7.57, 0.73], [5.96, 5.71, 6.08], [3.2, 10.14, 2.51], [3.25, 8.2, 0.91], [0.85, 4.72, 4.03], [1.3, 2.07, 3.0], [4.18, 2.38, 3.16], [9.74, 3.52, 5.68], [4.57, 4.93, 4.11], [2.74, 8.55, 7.02], [9.01, 6.19, 5.25], [10.16, 7.27, 3.15], [9.32, 8.76, 5.66], [2.19, 9.72, 9.2], [8.58, 1.31, 1.37], [0.35, 5.28, 1.23], [8.29, 9.52, 2.99], [4.04, 6.14, 7.66], [0.99, 3.09, 7.48], [5.34, 7.14, 2.16], [6.87, 9.94, 0.5], [6.16, 5.27, 8.98], [7.05, 1.99, 3.29], [6.04, 7.76, 9.53], [1.52, 10.32, 4.56], [6.91, 7.92, 4.91], [8.14, 5.81, 7.53], [0.55, 2.65, 0.65], [3.71, 3.63, 7.38], [4.17, 0.51, 5.12], [2.34, 4.46, 9.57], [5.22, 3.03, 5.63], [2.53, 5.48, 5.77], [2.49, 0.66, 7.11], [8.24, 7.44, 0.26], [9.46, 9.65, 9.77], [4.49, 10.13, 9.75], [5.84, 1.67, 1.2], [4.89, 1.11, 7.74], [9.74, 4.53, 9.17], [6.93, 0.1, 5.57], [0.5, 5.77, 7.13], [2.52, 6.94, 2.86], [1.16, 7.62, 5.51]], "Ti": [[8.59, 8.11, 3.98], [4.16, 4.63, 8.96], [5.37, 9.44, 5.05], [2.63, 1.14, 3.74], [9.49, 7.02, 6.87], [1.28, 4.02, 5.81], [10.02, 0.97, 0.33], [3.94, 8.37, 2.62], [7.68, 3.14, 1.55], [0.77, 3.49, 9.38], [3.77, 9.86, 8.02], [7.71, 8.95, 9.64], [0.67, 3.66, 2.35], [8.07, 9.95, 6.75], [8.2, 4.63, 5.85], [2.12, 6.83, 7.35], [6.94, 0.35, 2.28], [3.81, 1.89, 6.49], [5.72, 3.16, 3.86], [9.6, 2.35, 7.25], [0.75, 8.67, 9.7], [4.34, 4.8, 5.95], [7.91, 4.37, 9.05], [9.36, 6.5, 1.48], [1.25, 6.56, 4.06], [2.91, 10.29, 0.58]], "Zr": [[1.04, 9.62, 6.27], [5.99, 1.25, 9.58], [2.25, 6.21, 0.77], [6.13, 7.08, 7.61], [6.09, 6.33, 3.92], [4.12, 3.27, 1.28], [6.3, 6.31, 0.58]]}}, "density": {"method": "The volume that VASP's r²SCAN+rVV10 gave after the learned potential's quench.", "known_error": "It was 4% from the measured density (root mean square) in 45 oxide glasses and dense films.", "g_per_cm3": 4.37}, "thermal_conductivity": {"method": "Calculated by the harmonic theory of Allen and Feldman, in r²SCAN+rVV10 without spin, by our plane-wave PAW DFT code. That relaxed the cell's atoms again at its volume, to 0.003 eV/Å, and found its force constants by perturbation theory, at 500 eV and Γ. They were interpolated to 4×4×4 wavevectors, with the long-ranged forces of the Born charges. A mode's diffusivity sums its couplings to the others by the heat flux, and we gave that sum's delta function a Gaussian's standard deviation of 1.3 meV, which is four spacings of the lower half of the modes. The modes have Bose–Einstein statistics, and the structure is frozen at every temperature. Anharmonicity, the long free paths of sound waves, any electrons' heat and a film's interfaces are left out.", "known_error": "It usually reads low, and it failed its check on films. For about 55 bulk oxide glasses at room temperature, it gave a median 0.8 of the measured value, and 0.65 to 1.1 for eight in ten. About a quarter of those were measured as diffusivities, which we multiplied by our own heat capacities. For 19 oxide and nitride films the median was 0.8 too, but that range was 0.5 to 1.6, and it predicted the changes between one laboratory's films no better than assuming none. In–Zn and In–Ga–Zn oxides read 0.45 to 0.75, and no oxide of Hf or Zr could be checked. Other temperatures are nearly unchecked, and the cold values can be much lower still, as Si₃N₄'s was at 100 K.", "at_300_k_w_per_m_k": 1.18, "along_x_y_and_z_at_300_k_w_per_m_k": [1.14, 1.16, 1.23], "by_temperature_w_per_m_k": {"100 K": 0.503, "150 K": 0.76, "200 K": 0.949, "250 K": 1.08, "300 K": 1.18, "400 K": 1.3, "500 K": 1.37, "600 K": 1.41}}, "dielectric_response": {"method": "Perturbation theory in r²SCAN+rVV10 by our DFT code, on a shifted 2×2×2 mesh, with the ions' part from the harmonic modes at Γ. One soft mode can dominate that part in a cell.", "known_error": "These weren't themselves checked against measurements. In 356 oxide cells both constants were a median 2% above those of a method in VASP, whose static constant erred by about 25% against measured oxides. That one was 1.6 to 1.8 times too high for five of nine films with much La or Zr, and only 0.4 to 0.6 of the four highest measured constants, those of Nb₂O₅, SrTa₂O₆, LaLuO₃ and a bismuth borate.", "electronic_dielectric_constant": 5.59, "static_dielectric_constant": 30.8, "mean_born_charges_e": {"O": -2.68, "Ti": 5.31, "Zr": 5.57}}, "run_times": ["r²SCAN+rVV10 relaxation, perturbation theory with a field and Allen–Feldman sums in our DFT code (99 atoms): 379 s on 16 vCPUs (AMD EPYC)."]}